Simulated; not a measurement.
{"formula": "C13H10O4", "space_group": "P-1", "property": "orbital make-up of the electronic states", "method": {"name": "r²SCAN+rVV10, with Löwdin's projections of the states", "program": "our DFT code", "known_error": "In our tests on 61 crystals, our DFT code and VASP agreed within 0.05 eV on a centre and 1 point on a share nine times in ten, but another choice of orbitals often changes a share by 10 to 60% of itself, and typically moves a centre by 0.1 eV, or by 0.3 for an early metal's d and 0.7 for a metal's p."}, "notes": ["Our DFT code projects the states on free atoms' orbitals, made orthogonal by Löwdin's method, and our own script averages over energy, so counts and shares are approximate.", "A shell's centre is the mean energy of the middle 80% of its filled states, over all its element's atoms, and its marks are the means around their 10% and 90% points. Its count includes its share of the bonds, so a formally empty shell has one too.", "What a shell has below the lowest energy that is counted, as in the 2s bands of N, O and F, is left out, so its count can be short.", "Energies are from the valence-band top, and states are counted down to −12 eV. A shell may have gaps between its marks, so its centre is a mean and needn't be a level. Weight in a distant band can pull a mark far out, and the centre too.", "The shares of the highest filled and the lowest empty state are means over any states that are degenerate with them. Those within 0.3 eV can differ, since a flatter band nearby can outweigh that state.", "The rest of the states lies in shells that aren't named, such as most elements' outer s, or in no orbital, as between the atoms.", "The remaining notes are on the crystal's structure and ground state.", "In a crystal of molecules, the gap in r²SCAN+rVV10 was typically 35 to 45% narrower than by G₀W₀ in our tests."], "caution": "The crystal's structure or ground state is in some doubt; see the notes after the results.", "structure": {"cell": {"a": 6.589, "b": 9.049, "c": 9.726, "alpha": 83.15, "beta": 68.56, "gamma": 69.08}, "sites": [["C", "2i", -0.0665, 0.2749, 0.4987], ["C", "2i", -0.0317, 0.3748, 0.3791], ["C", "2i", 0.013, 0.5901, 0.1481], ["C", "2i", 0.0359, 0.7085, 0.0327], ["C", "2i", 0.0893, 0.0914, 0.1368], ["C", "2i", 0.131, 0.2075, 0.0282], ["C", "2i", 0.2049, 0.44, 0.7805], ["C", "2i", 0.1179, 0.1944, 0.5467], ["C", "2i", 0.1979, 0.5088, 0.192], ["C", "2i", 0.1819, 0.3979, 0.3077], ["C", "2i", 0.2745, 0.9952, 0.1973], ["C", "2i", 0.3339, 0.214, 0.4764], ["C", "2i", 0.3656, 0.3152, 0.3589], ["H", "2i", 0.2367, 0.735, 0.4457], ["H", "2i", 0.0954, 0.1159, 0.6404], ["H", "2i", 0.2204, 0.8207, 0.9084], ["H", "2i", 0.2061, 1.0077, 0.3175], ["H", "2i", 0.2929, 0.2289, -0.0086], ["H", "2i", 0.3599, 0.5314, 0.1396], ["H", "2i", 0.3232, 0.8704, 0.1714], ["H", "2i", 0.4281, 0.0302, 0.1536], ["H", "2i", 0.4709, 0.6649, 0.6939], ["H", "2i", 0.5244, 0.8501, 0.4843], ["O", "2i", 0.101, 0.934, 0.8172], ["O", "2i", 0.2137, 0.547, 0.6664], ["O", "2i", 0.2364, 0.7332, 0.9867], ["O", "2i", 0.382, 0.3817, 0.8081]], "relaxed_in": "r²SCAN+rVV10", "starting_structure": "a measured one from the Crystallography Open Database"}, "values": {"filled_shells": {"C 2p": {"electrons_per_atom": 2.7, "centre_eV": -5.1, "lower_mark_eV": -9.8, "upper_mark_eV": -1.1}, "H 1s": {"electrons_per_atom": 0.6, "centre_eV": -5.67, "lower_mark_eV": -9.8, "upper_mark_eV": -3.2}, "O 2p": {"electrons_per_atom": 4.5, "centre_eV": -4.26, "lower_mark_eV": -8.6, "upper_mark_eV": -0.8}}, "shares_within_0.3_eV_of_the_valence_band_top_percent": {"C 2p": 75, "O 2p": 23, "H 1s": 1, "the rest": 1}, "shares_within_0.3_eV_of_the_conduction_band_bottom_percent": {"C 2p": 82, "O 2p": 14, "H 1s": 1, "the rest": 3}, "shares_of_the_highest_filled_state_percent": {"C 2p": 74, "O 2p": 24, "H 1s": 1, "the rest": 1}, "shares_of_the_lowest_empty_state_percent": {"C 2p": 82, "O 2p": 14, "H 1s": 1, "the rest": 3}}, "ground_state": {"method": "r²SCAN+rVV10", "program": "our DFT code", "energy_above_hull_meV_per_atom": 221, "magnetic_order": "none"}, "notes_on_the_results": {"notes": ["The remaining notes are on the crystal's structure and ground state.", "The crystal's relaxation moved far from the starting structure.", "Its volume ends 7% smaller than in the measured structure from which it began. The calculation leaves out thermal and zero-point expansion."]}, "run_times": {"this_property": ["Our DFT code, r²SCAN+rVV10 single point with density of states (54 atoms, 45 k-points, 420-point k-mesh for the density of states): 2.9 min on 16 vCPUs (Intel Xeon)."]}}